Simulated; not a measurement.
{"step": "Rh(C2H4)2(acac)* → Rh(C2H4)2* + acac*", "covered_by": "O*, 16 in the cell, or 10.2 a nm²", "abbreviations": {"acac": "acetylacetonate, C5H7O2"}, "face": "Rh(111)", "about": "Part of a network of reactions for the thermal atomic layer deposition of Rh on itself. The slab was cut from the crystal at rev-vdW-DF2's lattice (a = 3.811 Å), and is 6.6 Å thick, with its lowest 50% of atoms held. In rev-vdW-DF2's tests of this slab with Cl, CO and an adatom, a finer k-mesh than the energies' moved an energy of adsorption by up to 0.01 eV (0.6%), a wider cell (where the site was the same) by 0.04 eV (2.1%), and more held layers by 0.06 eV (3.0%), where the percentages are of those energies' mean size. The clean slab has no moment in rev-vdW-DF2, but r²SCAN+rVV10 has a magnetic state that is 3 meV an atom lower, which isn't used.", "method": "Plane-wave PAW DFT in our DFT code. rev-vdW-DF2 made the structures and vibrations, from starts that learned potentials proposed, and r²SCAN+rVV10, optB88-vdW and RPBE are single points on those structures. optB88-vdW is close kin to rev-vdW-DF2, so their agreement shows little. RPBE has no dispersion, so it binds large fragments too weakly, to the slab and to each other. A star marks what is adsorbed. Energies are electronic, with no zero-point energy unless they say so. PET-MAD ran with D3 dispersion. The slab is Rh100, with its lowest 50 atoms held, in a cell of 1.57 nm² by 25 Å, with a dipole correction. Its k-mesh is 2×2 shifted for structures and 3×3 for energies, which are extrapolated from a Gaussian smearing of 0.2 eV. Each energy had a search for lower electronic states. rev-vdW-DF2's also tested for a magnet, and the other methods have spin only where it found one. In a bond or a structure the slab's atoms are marked (s) and the layer's (l), and z is from the slab's highest atom under the layer alone. Atoms count as bonded within 1.22 times the sum of their covalent radii plus 0.1 Å, and hollows of different stacking aren't told apart. Wavenumbers are with the slab held still, so by the reduced mass the stretch of a bond to one of its atoms is too low, by up to about half where that atom is much the lighter. The layer is held still too, so the stretch of a heavy atom's bond to one of its light atoms can be several times too low. The layer's copies are spectators, and whatever the equation names is added to them. Every structure has that same count, which stay whole on the slab but are arranged anew, and its energy is taken against the layer alone, as its own search arranged it, which needn't be the lowest way. What is added can squeeze the spectators into the rest of a small cell, which can cost more than on a wide face at this coverage. Only a metal atom that is added, bare or in a complex, may bond to spectators, and not if one of its ligands is their like. Any other bond to one counts as another species, and so as another step. Whether such a layer would form, or last at a process's temperature, isn't tested here. Each reactant and product is at its lowest found, in a cell of its own with the whole layer. But Rh(C2H4)2(acac)* was sought by landing the free molecule, so a lower form may lie behind a barrier. A path may pass through such a form, and the values still count from the given one.", "the_layer_alone_in_rev-vdW-DF2": {"copies_by_their_bonds": {"O to 3 Rh": 16}}, "search": "The learned potential PET-MAD began 32 scans, tried tops in 80 further arrangements of the spectators, and refined the lowest. DFT tried 2 of its lowest paths, and a lower one may exist. Moves between sites, of the spectators too, are taken to be faster than the step.", "known_errors": ["Against 15 barriers of small molecules on Ru, Rh, Ir and NiAl, derived from measurements (three are those of functionals that match molecular beams, one of them RPBE), the mean absolute error was 0.41 eV (46% of the mean size) in rev-vdW-DF2, 0.50 (55%) in r²SCAN+rVV10, 0.35 (39%) in optB88-vdW and 0.16 (18%) in RPBE. On average rev-vdW-DF2 put the 7 from the gas 0.56 eV (77%) too low, the 5 splittings on the surface 0.29 eV (31%) too low and the 3 recombinations 0.28 eV (22%) too high. In rev-vdW-DF2, 29 differences between them of over 0.2 eV (0.87 on average) were 58% off, and 86% had the right sign. So rev-vdW-DF2 missed our pass mark (0.2 eV and 25%, with differences under 50% off and 85% right in sign). RPBE met it. Trends between faces are barely tested. No measured case had a halogen, a precursor or a large ligand, or was on Mo or a silicide.", "In all 26 whole reactions that were checked against tabulated enthalpies (of metal halides, carbonyls and RuO₄), all four methods put the way from the gaseous precursor to the film too far uphill, by a mean 1.6 to 1.9 eV a molecule (47% to 57% of the mean size). Their spread doesn't show this error, and how it's shared among the steps is unknown.", "That check is of clean faces. Among spectators only two values were checked, water's binding among O on Ru and CO's barrier to burning among O on Rh (with 0.44 of a layer, against the measured 0.5), and the mean absolute error was 0.18 eV (20% of the mean size) in rev-vdW-DF2, 0.33 (37%) in r²SCAN+rVV10, 0.18 (21%) in optB88-vdW and 0.27 (30%) in RPBE. These are too few for a pass.", "A lower arrangement may exist. A fragment that is no step's reactant has seldom had such a start.", "Of 161 random states and tops on covered faces, a search twice as long from another seed found one lower by over 0.1 eV for 29 (18%), by 1.12 eV at most, and only a higher one for 25. It found one for 1 of the 2 that had none.", "In 14 random cases with no spin in the narrower cells, VASP's r²SCAN+rVV10 gave the saddles' heights over their two ends within 0.008 eV of this program's on average (1.0% of their mean size), and 0.04 eV at worst."], "outcome": "The top is a saddle that was converged on DFT's forces, with a negative curvature along its mode. DFT relaxations from its two sides gave the structures before and after it. Those could stop at 0.05 eV/Å, so either may be a shelf and no true minimum.", "top_above_the_reactants_eV": {"covered": {"rev-vdW-DF2": 1.71, "r²SCAN+rVV10": 1.81, "optB88-vdW": 1.72, "RPBE": 1.87, "range": "0.16 eV, 9% of their mean size (0.10 eV without RPBE)"}, "clean": {"rev-vdW-DF2": 0.45, "r²SCAN+rVV10": 0.56, "optB88-vdW": 0.45, "RPBE": 0.38}}, "top_above_the_free_molecule_eV": {"covered": {"rev-vdW-DF2": 0.23, "r²SCAN+rVV10": 0.07, "optB88-vdW": -0.12, "RPBE": 2.31, "range": "2.43 eV, 356% of their mean size (0.35 eV without RPBE)", "signs": "differ"}, "clean": {"rev-vdW-DF2": -2.02, "r²SCAN+rVV10": -2.56, "optB88-vdW": -2.03, "RPBE": 0.85}}, "rise_of_the_top_from_the_clean_face_eV": {"rev-vdW-DF2": 2.24, "r²SCAN+rVV10": 2.63, "optB88-vdW": 1.91, "RPBE": 1.46, "range": "1.17 eV, 57% of their mean size (0.72 eV without RPBE)", "signs": "agree"}, "rates": {"about": "By transition-state theory, at kT/h over the highest in free energy of the top and the two sides, with no tunnelling, diffusion or count of equivalent paths. Where two fragments meet, a constant is per site, and is to be multiplied by both coverages. The adsorbate's atoms vibrate harmonically on a rigid slab, with imaginary modes and those under 50 cm⁻¹ raised to that, which understates the entropy of what is loosely bound. They leave out the layer's own vibrations and the entropy of its arrangements. The products apart have no energy here, so no rise to them is counted.", "°C": [200, 300, 400], "forward": {"rev-vdW-DF2_zero_point_change_to_the_top_eV": -0.1, "rev-vdW-DF2_prefactor_over_the_top_at_300_°C_per_s": "2.2e+13", "log10_rate_constant_per_s": {"rev-vdW-DF2": [-3.9, -0.8, 1.4], "r²SCAN+rVV10": [-5.0, -1.7, 0.6], "optB88-vdW": [-4.0, -0.9, 1.3], "RPBE": [-5.7, -2.3, 0.1], "range": [1.8, 1.5, 1.3], "range_without_RPBE": [1.1, 0.9, 0.8]}}, "from_the_gas": {"about": "Of an ideal gas that is trapped at every collision, and then either leaves or takes this step, on 15 sites a nm². It assumes a free way to where the path begins, which may be a ready hole in the layer, so the real chance may be orders of magnitude lower.", "collisions_per_site_and_s_at_10_Pa": [5000.0, 4600.0, 4200.0], "log10_chance_per_collision_if_the_way_in_is_free": {"rev-vdW-DF2": [-7.9, -7.3, -6.9], "r²SCAN+rVV10": [-6.2, -6.0, -5.7], "optB88-vdW": [-4.3, -4.3, -4.3], "RPBE": [-30.1, -25.6, -22.5], "range": [25.8, 21.3, 18.2], "range_without_RPBE": [3.6, 3.0, 2.6]}}}, "in_rev-vdW-DF2": {"apart": {"Rh(C2H4)2(acac)*": "it lies clear of the slab"}, "along_the_path": {"before": {"eV_against_the_top_on_the_structures_mesh": -1.65, "parting_Rh1–O27_Å": 2.02, "bonded": "it lies clear of the slab"}, "top": {"eV_against_the_top_on_the_structures_mesh": 0.0, "parting_Rh1–O27_Å": 2.52, "bonded": "Rh to 2 Rh; Rh to a spectator's O"}, "after": {"eV_against_the_top_on_the_structures_mesh": -0.09, "parting_Rh1–O27_Å": 3.48, "bonded": "Rh to 2 Rh; Rh to a spectator's O"}}, "at_the_top": {"bonds_to_the_slab_Å": {"Rh1–Rh(s)": [2.99, 3.08]}, "own_bonds_Å": {"Rh1–C2": 2.14, "Rh1–C5": 2.13, "C2–C5": 1.41, "Rh1–C8": 2.16, "Rh1–C11": 2.15, "C8–C11": 1.39, "C14–C18": 1.52, "C18–O19": 1.25, "C18–C20": 1.42, "C20–C22": 1.41, "C22–C23": 1.52, "C22–O27": 1.27}, "bader_charge_e": 0.86, "bader_charges_e": {"Rh1": 0.69, "C2": -0.06, "C5": -0.04, "C8": -0.08, "C11": -0.07, "C14": 0.02, "C18": 0.84, "O19": -0.96, "C20": -0.05, "C22": 0.79, "C23": 0.02, "O27": -1.01}, "work_function_eV": {"the_layer_alone": 6.56, "with_it": 5.41}, "moment_of_the_cell_μB": 0.77, "wavenumbers_cm-1": "57i 38 50 53 60 73 93 110 113 125 132 134 147 155 159 177 182 190 204 267 333 359 388 395 441 458 468 531 597 630 651 676 740 794 807 886 889 917 926 959 972 974 981 987 989 994 995 1131 1171 1172 1182 1223 1249 1319 1322 1354 1404 1410 1418 1423 1424 1427 1431 1487 1497 1501 2947 2956 3016 3022 3035 3040 3042 3049 3052 3059 3115 3125 3129 3136 3146", "to_the_nearest_spectators_Å": ["Rh1–O(l) 2.01", "H4–O(l) 2.19", "H4–O(l) 2.54"], "structure_Å": "Rh1 0.00 0.00 2.51; C2 1.59 -1.21 3.27; H3 1.18 -2.03 3.87; H4 2.24 -1.53 2.46; C5 1.70 0.09 3.80; H6 2.37 0.81 3.34; H7 1.36 0.34 4.80; C8 -1.33 -1.56 3.19; H9 -0.84 -2.53 3.19; H10 -2.22 -1.49 2.56; C11 -1.15 -0.64 4.22; H12 -1.86 0.16 4.39; H13 -0.48 -0.86 5.06; C14 2.28 5.37 3.89; H15 2.63 5.46 4.92; H16 3.15 5.18 3.25; H17 1.78 6.30 3.58; C18 1.33 4.18 3.81; O19 1.81 3.04 3.98; C20 -0.06 4.40 3.59; H21 -0.44 5.41 3.47; C22 -0.94 3.30 3.64; C23 -2.44 3.56 3.64; H24 -2.97 2.72 3.18; H25 -2.77 3.66 4.68; H26 -2.68 4.49 3.10; O27 -0.55 2.11 3.79; Rh(s) -1.48 -0.35 -0.17; Rh(s) 1.15 -0.34 -0.23; O(l) 1.05 1.09 1.18; O(l) 3.94 -1.90 1.14; O(l) 1.26 -3.39 1.04"}}, "notes": ["Rh(C2H4)2(acac)* is bound differently on the clean face (Rh to 2 Rh; C to 1 Rh (×3); O to 1 Rh (×2)), so the two faces' values are of unlike states.", "The two faces' tops are bound in unlike ways, so their difference includes a change of path.", "In RPBE the reactant lies above the free molecule at this structure, so barriers and rates from that state mean little there."], "doubts": ["Some of these results are doubtful; see the notes after them."], "notes_on_the_results": {"doubts": ["Rh(C2H4)2(acac)* has a moment, but r²SCAN+rVV10 would make the whole slab a magnet. So that method ran without spin, and its energy includes rev-vdW-DF2's change with spin, of -0.01 eV.", "Rh(C2H4)2(acac)* has no bond to the surface, but a Bader charge of +0.65 e in rev-vdW-DF2. The energy of such a transfer of charge depends on the cell's area, and these functionals tend to overstate it.", "On PET-MAD 12 of 112 starts of Rh(C2H4)2(acac)* on the clean face broke up, so it may split as it lands. Its state is only the lowest that stayed whole.", "The top has a moment, but r²SCAN+rVV10 would make the whole slab a magnet. So that method ran without spin, and its energy includes rev-vdW-DF2's change with spin, of -0.07 eV."]}, "run_times": ["a search for a fragment's layers with the learned potential PET-MAD (133 atoms): 1,316 s on 16 vCPUs (AMD EPYC).", "anneals by molecular dynamics, and relaxations with a learned potential, and not DFT (116 atoms): 147 s on one shared H100.", "relaxations with a learned potential, and not DFT (116 atoms): 1 s on one shared H100.", "rev-vdW-DF2 relaxation of a slab in our DFT code, 4 runs (116 atoms): 80 to 96 s each on 16 vCPUs (AMD EPYC).", "rev-vdW-DF2 single point on a slab in our DFT code, with a search for lower electronic states, 4 runs (116 to 143 atoms): 46 to 789 s each on 16 vCPUs (AMD EPYC, Intel Xeon).", "a search for a fragment's poses with the learned potential PET-MAD (127 atoms): 2,050 s on 16 vCPUs (AMD EPYC).", "a search for a step's saddles with the learned potential PET-MAD, 2 runs (127 to 143 atoms): 3,123 to 6,151 s each on 16 vCPUs (Intel Xeon).", "a search for a fragment's poses among spectators with the learned potential PET-MAD (143 atoms): 510 s on 16 vCPUs (AMD EPYC).", "rev-vdW-DF2 search for a saddle and its ends in our DFT code, with the learned potential PET-MAD choosing the steps (143 atoms): 5,554 s on 16 vCPUs (AMD EPYC).", "r²SCAN+rVV10 single point on a slab in our DFT code, with a search for lower electronic states, 2 runs (116 to 143 atoms): 272 to 660 s each on 16 vCPUs (AMD EPYC, Intel Xeon).", "optB88-vdW single point on a slab in our DFT code, with a search for lower electronic states (116 atoms): 91 s on 16 vCPUs (AMD EPYC).", "RPBE single point on a slab in our DFT code, with a search for lower electronic states (116 atoms): 90 s on 16 vCPUs (Intel Xeon).", "rev-vdW-DF2 single point on a slab in our DFT code, with a search for lower electronic states (143 atoms): 544 s on 32 vCPUs (AMD EPYC).", "optB88-vdW single point on a slab in our DFT code, with a search for lower electronic states (143 atoms): 485 s on 32 vCPUs (AMD EPYC).", "RPBE single point on a slab in our DFT code, with a search for lower electronic states (143 atoms): 541 s on 32 vCPUs (AMD EPYC).", "rev-vdW-DF2 force constants of an adsorbate by finite differences in our DFT code, 5 runs (143 atoms): 2,721 to 8,489 s each on 16 vCPUs (AMD EPYC, Intel Xeon)."]}